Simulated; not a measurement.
{"formula": "ZnS", "space_group": "P6_3mc", "property": "electronic permittivity and Born charges", "method": {"name": "HSE06 perturbation theory, with the ions held, on the structure from r²SCAN", "program": "dft", "known_error": "In our tests of HSE06 on 19 crystals without moments, the electronic permittivity was typically 2% from the measured one, and at worst 35% too low."}, "notes": ["The indices and the reflectance, at normal incidence, hold well below the gap and above the vibrations, and the polarisability is by Clausius and Mossotti's relation. A single permittivity is a mean over directions, and the single index and the reflectance follow from the mean electronic permittivity. The principal indices are listed lowest first, and the birefringence is their spread.", "Tensors have x along a and y in the plane of a and b, and a Born tensor is that of the atom at its site's listed position, with a row for each direction of the field. An element's sites are numbered in the structure's order.", "The structure's stability wasn't tested in HSE06.", "The remaining notes are on the crystal's structure and ground state.", "The gap in r²SCAN is typically 20 to 30% too narrow, by our tests."], "structure": {"cell": {"a": 3.809, "c": 18.688}, "sites": [["Zn", "2a", 0, 0, 0], ["Zn", "2b", "1/3", "2/3", 0.1668], ["Zn", "2b", "1/3", "2/3", 0.8332], ["S", "2a", 0, 0, 0.1251], ["S", "2b", "1/3", "2/3", 0.2916], ["S", "2b", "1/3", "2/3", 0.9581]], "relaxed_in": "r²SCAN", "starting_structure": "a calculated one from the Materials Project"}, "values": {"electronic_permittivity": 5.13, "refractive_index": 2.27, "principal_refractive_indices": [2.262, 2.262, 2.271], "birefringence": 0.009, "reflectance_below_the_gap": 0.15, "electronic_polarisability_Å3_per_formula_unit": 5.41, "electronic_permittivity_tensor": [[5.12, 0, 0], [0, 5.12, 0], [0, 0, 5.16]], "born_charges_e": [{"site": "Zn1", "mean": 1.99, "tensor": [[1.99, 0, 0], [0, 1.99, 0], [0, 0, 2.0]]}, {"site": "Zn2", "mean": 1.99, "tensor": [[1.97, 0, 0], [0, 1.97, 0], [0, 0, 2.03]]}, {"site": "Zn3", "mean": 2.01, "tensor": [[2.0, 0, 0], [0, 2.0, 0], [0, 0, 2.01]]}, {"site": "S1", "mean": -2.0, "tensor": [[-1.98, 0, 0], [0, -1.98, 0], [0, 0, -2.02]]}, {"site": "S2", "mean": -2.0}, {"site": "S3", "mean": -2.0, "tensor": [[-1.98, 0, 0], [0, -1.98, 0], [0, 0, -2.02]]}]}, "measured": ["Measured on ZnS (phase not stated): electronic permittivity 5.2.", "Measured on ZnS (phase not stated): electronic permittivity 5.1.", "Measured on ZnS (zincblende, F-43m): electronic permittivity 5.07.", "Measured on ZnS (phase not stated): refractive index 2.356 (Ag-activated).", "Measured on ZnS (zincblende, F-43m): refractive index 2.26 (at 3000 nm).", "Measured on ZnS (wurtzite, P63mc): size of the birefringence 0.004 (single crystal, at 1400 nm).", "Measured on ZnS (wurtzite, P63mc): size of the birefringence 0.02."], "ground_state": {"method": "r²SCAN", "program": "dft", "energy_above_hull_meV_per_atom": 0, "magnetic_order": "none"}, "notes_on_the_results": {"notes": ["The field's k-mesh was a little too coarse. So the response is corrected by two thirds of the change that r²SCAN shows from that mesh to a converged one, since HSE06's electronic permittivity changed by about that share in our tests. Uncorrected, its mean is 5.05."]}, "run_times": {"this_property": ["HSE06 single point (12 atoms, 25 k-points): 22 s on 16 vCPUs (AMD EPYC).", "HSE06 DFPT permittivity and Born charges with their ground state (12 atoms, 25 k-points): 4.4 min on 16 vCPUs (AMD EPYC).", "r²SCAN DFPT permittivity and Born charges with their ground state (12 atoms, 25 k-points): 42 s on 4 vCPUs (AMD EPYC).", "r²SCAN DFPT permittivity and Born charges with their ground state (12 atoms, 98 k-points, 128-point k-mesh for the field's response in a reduced basis): 2.0 min on 16 vCPUs (AMD EPYC).", "Together these used 1.9 vCPU-hours."]}}